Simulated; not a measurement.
{"formula": "Nb3Pt", "space_group": "Pm-3n", "property": "phonon-limited electrical resistivity", "method": {"name": "Harmonic phonons and their coupling to the electrons by linear response in PBEsol, with spin–orbit coupling, and then the Boltzmann equation, whose result our own script scales to the converged plasma energy", "program": "dft", "known_error": "In our tests on 16 heavy metals it gave 0.6 to 1.3 times the measured resistivities, and typically 0.85 times."}, "notes": ["The mesh of phonons stands for a supercell 15 Å wide. The electrons' smearing of 0.4 eV, with which the phonons were calculated, can hide a weak charge-density wave. For the sums over the Fermi surface, the phonons and their coupling were interpolated onto a much denser mesh.", "In our tests on 19 superconductors, which were without spin–orbit coupling, λ in PBEsol missed the value inferred from experiment by a factor of 1.4 on average.", "It's in PBEsol since we don't run r²SCAN's linear response with spin–orbit coupling."], "caution": "Some of these results are doubtful; see the notes after them.", "values": {"resistivity_300K_microohm_cm": 280, "resistivity_rise_300K_percent_per_K": 0.35, "resistivity_77K_microohm_cm": 50, "resistivity_of_8nm_wire_along_best_of_three_axes_300K_microohm_cm": 300, "current_weighted_mean_free_path_300K_nm": 0.78, "drude_lifetime_300K_fs": 3.2, "electronic_thermal_conductivity_by_wiedemann_franz_300K_W_per_m_K": 2.6, "plasma_energy_eV": 2.3, "root_mean_square_fermi_speed_1e6_m_per_s": 0.17, "states_of_both_spins_at_fermi_level_per_eV_per_atom": 1.25, "electron_phonon_coupling_lambda": 1.35, "transport_electron_phonon_coupling": 1.36, "phonon_energy_below_which_half_of_the_transport_coupling_lies_meV": 14, "phonon_energy_below_which_half_of_the_resistivity_at_77K_lies_meV": 11}, "structure": {"cell": {"a": 5.171}, "sites": [["Nb", "6c", 0.25, 0, 0.5], ["Pt", "2a", 0, 0, 0]], "relaxed_in": "r²SCAN", "starting_structure": "a measured one from the Crystallography Open Database"}, "ground_state": {"method": "r²SCAN", "program": "dft", "energy_above_hull_meV_per_atom": 0, "magnetic_order": "none"}, "notes_on_the_results": {"notes": ["The values aren't for the structure given, but for the one to which it relaxes again in PBEsol without spin–orbit coupling, where its volume is 2.3% smaller.", "In μΩ cm, the resistivity is 1207 times the transport coupling, λ_tr, over the square of the plasma energy in eV, times 0.97 for how fully 300 K excites the phonons, and times 0.96 for the rest: the current favours the states that scatter least, and the bands change within kT of the Fermi level. The rise with temperature and the value at 77 K are by Ziman's formula, which at 77 K lay 10 to 80% above the full Boltzmann equation in our tests.", "The mean free path is so short that a real crystal's resistivity would begin to saturate, below the value given. The wire is a square one along an edge of the cubic cell, whose walls scatter every electron diffusely. Wires in other directions may differ: in our two tests on cubic metals, they gave up to 7% more in NiAl, and about twice as much in ReO₃.", "The mean free path isn't scaled to the converged plasma energy, and its convergence with the mesh for the Fermi surface wasn't checked. With an eighth of the points on the mesh for the Fermi surface, the resistivity comes out within 1%, and the wire's differs by under 1%. The full mesh's density of states is within 3% of the converged one. The phonons' own mesh wasn't refined. The phonons were calculated directly at none of the wavevectors that would double the primitive cell, so an instability there could be missed.", "Its λ is over 1.3, and one so large is often overstated. In our test, three compounds with one got about two to three times the λ that measurements give. The resistivity rises with λ."]}, "run_times": {"this_property": ["PBEsol single point, 2 runs (8 atoms): 5 s (5×5×5 k-mesh) and 7 s (686 k-points) on 4 vCPUs (AMD EPYC).", "PBEsol relaxation (8 atoms, 7×7×7 k-mesh, 5 steps): 9 s on 4 vCPUs (AMD EPYC).", "PBEsol+SOC DFPT electron–phonon coupling with its ground state, Boltzmann resistivity and Eliashberg equations (8 atoms, 6×6×6 k-mesh, 3×3×3 q-mesh, 16×16×16 fine k- and q-mesh): 13 min on 60 vCPUs (Intel Xeon).", "Together these used 13 vCPU-hours."]}}